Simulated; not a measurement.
{"material": "amorphous SiO₂/largely crystalline HfO₂ with an oxide layer of 50% B and 50% Lu", "family": "dipole layers between amorphous silica and largely crystalline hafnia", "design": {"dopant": "B", "codopant": "Lu", "share": 50}, "added_cations_1e14_per_cm2": {"B": 3.63, "Lu": 3.63}, "method": "Learned potentials made this structure. NEP89 quenched the two films, and PET-MAD relaxed them, and then, with every mass set to 25 u, melted the middle of the stack at 5000 K, held it at 3200 K for 4.5 ps, cooled it to 1400 K in 9 ps and then to 100 K, and relaxed it. r²SCAN at 500 eV (PAW, Γ point, dipole correction) then relaxed it for up to 12 steps, towards 0.12 eV/Å. Atoms tagged 0 stayed where the potentials put them, and those tagged 2 moved as one body. The undoped stacks' and crystalline oxides' values were calculated beforehand in the DFT code, with the same PAW files. A threshold shift is the vacuum step of a blank, which is the same stack with a layer of HfO₂, less this stack's.", "check_against_measurements": "This method missed its check: for six elements, differences between mean shifts were 0.32 V off, where 0.25 was allowed and predicting no change gives 0.44. That supports a large change's direction, and not its size. The other quantities are unchecked. No measured shift was compared for B. No measured shift was compared for Lu.", "limits": "There is no silicon channel, gate metal or fixed charge, and the layer was put at the interface by hand. The potentials have no explicit long-range electrostatics. PET-MAD's energies favour large dipoles more than r²SCAN's do, so it probably exaggerates differences between layers. The slab's free faces can set its gap. The melt's height is fixed by an assumed volume for each oxide, which the added thickness mostly repeats.", "note": "This is one small glass. Its step scatters from glass to glass by 0.6 to 1.2 V, depending on the layer, so only the mean of many is a prediction. A state's shares are as the DFT code divides it among the atoms, and another division would give other shares.", "zero_of_the_shifts": "The blank only adds HfO₂ to HfO₂, which should shift nothing, yet its vacuum step lies 0.26 ± 0.05 V from that of the stack with no layer, for an unknown cause. So the zero of these shifts is unsure by about that much, and those from the blank were mostly more negative than the measured ones. This layer's mean shift is negative from the blank and positive from the stack with no layer, so the calculation doesn't show which way it moves a threshold.", "threshold_shift_of_all_cells_V": {"mean": -0.141, "standard_error": 0.079, "cells": 125, "mean_from_the_stack_with_no_layer": 0.133}, "r2SCAN": {"vacuum_step_hafnia_less_silica_eV": -1.884, "slab_gap_eV": 3.923, "highest_filled_state_shares": {"O": 0.9, "Si": 0.03, "Hf": 0.0, "B": 0.0, "Lu": 0.07}, "lowest_empty_state_shares": {"O": 0.42, "Si": 0.0, "Hf": 0.56, "B": 0.0, "Lu": 0.02}, "threshold_shift_V": 0.519, "largest_force_left_eV_per_angstrom": 0.119, "dopants": {"B": {"effective_coordination_number": 2.92, "oxygen_bond_angstrom": 1.369, "share_of_its_oxygens_on_Si": 0.09, "share_of_its_oxygens_on_Hf": 0.73}, "Lu": {"effective_coordination_number": 5.22, "oxygen_bond_angstrom": 2.193, "share_of_its_oxygens_on_Si": 0.24, "share_of_its_oxygens_on_Hf": 0.76}}, "Si_O_Si_bridges": 44, "oxygens_on_one_Si": 8, "O_O_bonds": 0}, "structure_from_the_learned_potentials": {"cell_angstrom": [10.5, 10.5, 29.0], "elements": "O O O O O Si Si O Si Si Si Si O O O O O O Si O O O Si O Si Si O Si Si O O O O O O Si O O O O Si O O O O Si Si Si O O O Si Si Si O O O O O O O Si O O O Si O O Si Si O O Hf O O O Hf Hf O O O O Hf O O Hf O O Hf O Hf O O O Hf O O O O O Hf Hf O O O O O O O Hf O O O O O O O Hf Hf Hf Hf O O O O O Hf O O Hf Hf O O Hf Hf O O Hf Hf O Hf Hf O O B O Lu Lu O Lu O O Lu O B B O O B O O O O O", "tags": "00011101110100101100001110110011101000110001010010101100001001111000111112211211212111211122221112222112222221121112112221112222221211211211122111111111111111111111", "positions_angstrom": [[0.65, 7.372, 8.665], [7.923, 1.244, 8.894], [8.606, 9.774, 5.88], [2.789, 8.187, 12.418], [5.067, 9.456, 12.162], [7.421, 7.185, 9.978], [7.054, 9.508, 6.323], [6.291, 4.237, 12.637], [8.326, 2.789, 9.265], [5.62, 5.33, 11.658], [3.577, 5.791, 7.256], [3.633, 9.996, 14.977], [9.646, 9.429, 8.188], [1.666, 3.479, 5.328], [8.948, 7.69, 10.182], [0.365, 2.667, 7.427], [0.016, 3.617, 12.344], [2.397, 5.946, 11.289], [6.63, 6.561, 7.058], [2.725, 1.775, 6.95], [2.504, 6.864, 6.656], [7.392, 6.573, 8.503], [3.454, 9.638, 12.208], [0.795, 1.383, 11.253], [6.95, 2.833, 12.1], [6.426, 0.661, 8.631], [5.71, 0.356, 10.026], [0.511, 2.954, 10.948], [10.016, 9.482, 6.62], [9.395, 3.806, 5.556], [9.816, 3.024, 9.853], [6.905, 6.034, 10.986], [7.549, 9.908, 11.902], [0.58, 0.2, 6.437], [3.329, 8.461, 15.221], [1.262, 1.297, 7.44], [8.175, 3.65, 7.869], [7.003, 2.709, 5.629], [7.327, 3.134, 10.527], [4.514, 4.66, 10.634], [0.353, 3.848, 6.28], [1.536, 0.612, 8.868], [5.041, 6.431, 7.347], [2.862, 10.298, 10.886], [3.737, 4.37, 6.51], [3.103, 6.635, 12.551], [5.783, 1.675, 5.939], [3.136, 2.977, 5.945], [8.297, 2.315, 12.96], [4.432, 2.27, 5.212], [1.279, 4.645, 15.295], [7.929, 3.869, 6.282], [2.933, 4.873, 10.2], [1.371, 0.153, 10.388], [6.676, 9.743, 7.896], [6.801, 7.912, 6.154], [5.627, 1.62, 7.573], [6.175, 0.134, 5.497], [4.753, 6.406, 12.578], [0.434, 5.36, 6.897], [0.163, 8.031, 6.203], [10.147, 8.44, 9.39], [0.436, 9.339, 10.478], [5.906, 1.706, 12.49], [9.163, 6.731, 15.558], [0.928, 6.899, 7.11], [2.892, 5.455, 8.687], [7.207, 5.324, 6.172], [6.243, 9.681, 11.031], [9.674, 3.006, 13.627], [1.89, 3.626, 10.354], [2.887, 0.628, 15.897], [10.006, 4.987, 16.248], [1.544, 0.181, 21.776], [10.289, 8.286, 23.786], [9.964, 6.803, 20.014], [6.61, 9.623, 16.951], [3.292, 1.597, 22.259], [7.159, 8.121, 15.266], [6.507, 9.416, 19.111], [6.793, 0.228, 23.73], [6.818, 6.791, 20.137], [10.29, 6.846, 22.262], [3.505, 3.986, 14.773], [10.168, 0.05, 16.395], [8.536, 5.144, 19.691], [5.04, 7.96, 21.972], [3.584, 6.553, 20.141], [10.169, 7.92, 18.346], [8.387, 5.106, 17.651], [5.041, 9.434, 23.36], [8.552, 5.432, 21.776], [3.291, 0.228, 23.732], [8.538, 7.958, 21.974], [1.873, 10.002, 19.688], [1.588, 8.22, 18.797], [5.386, 8.025, 17.217], [6.787, 8.286, 23.788], [5.041, 2.712, 21.968], [6.792, 5.477, 23.731], [5.041, 4.183, 23.359], [1.124, 2.769, 18.967], [0.499, 6.193, 17.616], [10.294, 5.477, 23.736], [3.291, 5.478, 23.734], [3.292, 8.288, 23.786], [8.552, 0.18, 21.776], [1.543, 5.43, 21.776], [10.293, 0.226, 23.734], [0.948, 1.567, 16.163], [8.218, 0.55, 17.714], [8.542, 2.709, 21.974], [2.671, 4.053, 19.56], [1.396, 0.76, 18.294], [2.381, 2.807, 17.222], [1.54, 7.959, 21.975], [5.416, 5.336, 15.494], [5.09, 0.466, 19.623], [3.29, 6.848, 22.261], [6.789, 6.848, 22.262], [1.542, 9.433, 23.361], [6.821, 4.146, 19.628], [5.075, 5.684, 18.297], [4.938, 2.943, 18.451], [5.046, 0.185, 21.775], [10.293, 3.036, 23.783], [8.542, 9.432, 23.361], [6.79, 3.038, 23.785], [1.544, 2.709, 21.972], [1.544, 4.182, 23.361], [8.662, 0.444, 19.689], [3.294, 3.037, 23.785], [6.846, 1.345, 20.19], [4.655, 4.533, 19.831], [6.79, 1.599, 22.26], [10.185, 1.635, 20.129], [0.133, 1.952, 14.401], [8.545, 4.182, 23.36], [5.222, 7.657, 19.211], [3.872, 9.287, 19.607], [4.126, 2.042, 16.85], [10.293, 1.596, 22.259], [5.042, 5.433, 21.774], [10.045, 9.52, 19.584], [2.418, 4.895, 14.688], [10.422, 2.974, 17.231], [6.867, 0.296, 13.637], [6.434, 4.326, 17.391], [5.302, 10.081, 15.105], [5.122, 7.401, 15.187], [5.447, 3.044, 15.698], [10.382, 4.255, 19.621], [1.556, 5.901, 19.515], [3.164, 0.025, 13.508], [4.799, 4.179, 15.188], [8.86, 0.32, 16.485], [5.15, 0.476, 17.577], [8.438, 8.335, 17.18], [8.291, 7.661, 15.928], [9.122, 4.069, 14.689], [7.918, 0.216, 15.508], [3.242, 1.267, 20.146], [6.326, 8.344, 10.139], [2.626, 6.054, 13.968]]}, "structure_after_r2SCAN": {"cell_angstrom": [10.5, 10.5, 29.0], "elements": "O O O O O Si Si O Si Si Si Si O O O O O O Si O O O Si O Si Si O Si Si O O O O O O Si O O O O Si O O O O Si Si Si O O O Si Si Si O O O O O O O Si O O O Si O O Si Si O O Hf O O O Hf Hf O O O O Hf O O Hf O O Hf O Hf O O O Hf O O O O O Hf Hf O O O O O O O Hf O O O O O O O Hf Hf Hf Hf O O O O O Hf O O Hf Hf O O Hf Hf O O Hf Hf O Hf Hf O O B O Lu Lu O Lu O O Lu O B B O O B O O O O O", "tags": "00011101110100101100001110110011101000110001010010101100001001111000111112211211212111211122221112222112222221121112112221112222221211211211122111111111111111111111", "positions_angstrom": [[0.65, 7.372, 8.665], [7.923, 1.244, 8.894], [8.606, 9.774, 5.88], [2.846, 8.305, 12.502], [5.082, 9.565, 12.216], [7.43, 7.195, 9.976], [7.054, 9.508, 6.323], [6.213, 4.28, 12.633], [8.31, 2.797, 9.274], [5.618, 5.372, 11.614], [3.577, 5.791, 7.256], [3.444, 10.412, 14.995], [9.646, 9.429, 8.188], [1.666, 3.479, 5.328], [8.949, 7.712, 10.179], [0.365, 2.667, 7.427], [0.06, 3.752, 12.316], [2.413, 6.019, 11.303], [6.63, 6.561, 7.058], [2.725, 1.775, 6.95], [2.504, 6.864, 6.656], [7.392, 6.573, 8.503], [3.463, 9.768, 12.229], [0.791, 1.429, 11.251], [6.953, 2.904, 12.128], [6.426, 0.661, 8.631], [5.707, 0.355, 10.026], [0.504, 3.004, 10.948], [10.016, 9.482, 6.62], [9.395, 3.806, 5.556], [9.8, 3.044, 9.862], [6.943, 6.014, 10.96], [7.569, 9.937, 11.89], [0.58, 0.2, 6.437], [3.053, 8.929, 15.391], [1.262, 1.297, 7.44], [8.175, 3.65, 7.869], [7.003, 2.709, 5.629], [7.303, 3.145, 10.531], [4.507, 4.687, 10.609], [0.353, 3.848, 6.28], [1.536, 0.612, 8.868], [5.041, 6.431, 7.347], [2.868, 10.336, 10.871], [3.737, 4.37, 6.51], [3.157, 6.745, 12.524], [5.783, 1.675, 5.939], [3.136, 2.977, 5.945], [8.321, 2.566, 12.997], [4.432, 2.27, 5.212], [1.264, 5.092, 15.43], [7.929, 3.869, 6.282], [2.925, 4.917, 10.212], [1.365, 0.188, 10.395], [6.676, 9.743, 7.896], [6.801, 7.912, 6.154], [5.627, 1.62, 7.573], [6.175, 0.134, 5.497], [4.781, 6.515, 12.45], [0.434, 5.36, 6.897], [0.163, 8.031, 6.203], [10.159, 8.453, 9.393], [0.446, 9.359, 10.481], [5.968, 1.731, 12.534], [8.924, 7.114, 15.615], [0.928, 6.899, 7.11], [2.892, 5.455, 8.687], [7.207, 5.324, 6.172], [6.253, 9.698, 11.04], [9.664, 3.303, 13.625], [1.884, 3.677, 10.361], [2.767, 1.166, 15.8], [9.9, 5.396, 16.262], [1.331, 0.698, 21.803], [10.075, 8.804, 23.813], [9.755, 7.263, 20.004], [6.403, 10.128, 16.996], [3.078, 2.115, 22.287], [6.962, 8.56, 15.239], [6.285, 9.972, 19.143], [6.579, 0.745, 23.758], [6.561, 7.35, 20.194], [10.076, 7.364, 22.29], [3.5, 4.27, 15.081], [9.994, 0.414, 16.487], [8.463, 5.556, 19.741], [4.826, 8.478, 22.0], [3.384, 7.086, 20.175], [9.975, 8.395, 18.316], [8.311, 5.474, 17.708], [4.827, 9.951, 23.388], [8.338, 5.95, 21.804], [3.077, 0.746, 23.759], [8.324, 8.476, 22.002], [1.663, 10.452, 19.745], [1.383, 8.69, 18.842], [5.209, 8.521, 17.276], [6.573, 8.804, 23.816], [4.827, 3.23, 21.996], [6.579, 5.994, 23.759], [4.828, 4.701, 23.387], [1.041, 3.207, 19.06], [0.333, 6.664, 17.62], [10.08, 5.995, 23.763], [3.078, 5.996, 23.761], [3.078, 8.806, 23.814], [8.338, 0.698, 21.804], [1.33, 5.948, 21.804], [10.08, 0.744, 23.761], [0.802, 1.94, 16.29], [8.03, 1.027, 17.741], [8.328, 3.227, 22.001], [2.523, 4.569, 19.6], [1.201, 1.166, 18.328], [2.242, 3.203, 17.334], [1.327, 8.476, 22.003], [5.351, 5.809, 15.514], [4.868, 1.044, 19.614], [3.076, 7.366, 22.288], [6.575, 7.365, 22.29], [1.328, 9.951, 23.389], [6.657, 4.691, 19.687], [4.897, 6.2, 18.327], [4.774, 3.441, 18.469], [4.832, 0.702, 21.803], [10.079, 3.554, 23.811], [8.328, 9.95, 23.389], [6.576, 3.555, 23.812], [1.33, 3.227, 21.999], [1.33, 4.7, 23.388], [8.444, 0.9, 19.723], [3.08, 3.554, 23.813], [6.637, 1.862, 20.216], [4.497, 5.057, 19.86], [6.577, 2.117, 22.288], [9.992, 2.083, 20.156], [0.071, 2.284, 14.497], [8.331, 4.7, 23.388], [5.008, 8.19, 19.271], [3.658, 9.844, 19.643], [3.991, 2.594, 16.795], [10.079, 2.114, 22.287], [4.829, 5.951, 21.802], [9.787, 9.952, 19.598], [2.428, 5.204, 14.847], [10.307, 3.419, 17.282], [6.823, 0.242, 13.661], [6.32, 4.834, 17.481], [5.11, 10.413, 15.146], [4.87, 7.87, 15.304], [5.551, 3.511, 15.799], [10.276, 4.694, 19.7], [1.379, 6.401, 19.532], [3.098, 0.248, 13.444], [4.847, 4.592, 15.29], [8.692, 0.725, 16.54], [4.941, 0.997, 17.562], [8.196, 8.76, 17.196], [8.065, 8.076, 15.946], [9.189, 4.485, 14.606], [7.768, 0.605, 15.55], [2.987, 1.83, 20.165], [6.31, 8.333, 10.185], [2.765, 6.244, 14.009]]}, "run_times": ["melt and quench of 2 cells with the learned potential PET-MAD, 64 runs (164 atoms): 3,859 to 5,714 s each on 4 vCPUs (AMD EPYC, Intel Xeon).", "r²SCAN relaxation, 127 runs (164 atoms): 118 to 786 s each on 16 vCPUs (AMD EPYC, Intel Xeon).", "HSE06 single point, 4 runs (164 atoms): 453 to 815 s each on 16 vCPUs (AMD EPYC, Intel Xeon)."]}